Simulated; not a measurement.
{"material": "amorphous Lu₀.₇Al₀.₃O₁.₅ on 4H-SiC", "family": "amorphous insulators on GaN and silicon carbide", "design": {"channel": "4H-SiC", "host": "Lu", "guest": "Al", "share": 0.3, "nitrogen": 0}, "what": "one periodic stack of amorphous Lu₀.₇Al₀.₃O₁.₅ and 4H-SiC(0001), with two interfaces", "formula": "Al12Lu28C120H24O72Si120", "method": "Quenched from the melt with the learned potential PET-MAD, and partly relaxed in r²SCAN with the channel's inner planes held. The barriers use this stack's line-up, HSE06 edges for the channel, and dielectric-dependent PBE0 edges for the vibrating glass. The channel is two mirrored halves, whose backs are capped with hydrogen and face each other across a gap.", "check_against_measurements": {"summary": "Barriers for holes were compared with 18 photoemission values from three groups, mostly of simple oxides on GaN. A change of insulator within one group's values was 0.63 eV off, against 1.03 eV for predicting no change, but among the metal oxides alone it was hardly better than predicting no change. Barriers for electrons failed the same check (1.6 eV off, no better than no change), and oxynitrides, the interface's own dipole and the other properties are unchecked.", "properties": {"barrier for holes": {"bar": "missed, with an error in a change of 0.63 eV, where 0.5 was allowed and predicting no change gives 1.03", "least_change_taken_as_resolved": "0.65 eV"}}, "failed": {"barrier for electrons": "an error in a change of 1.63 eV, against a bar of 0.50 and 1.60 for predicting no change"}}, "known_limit": "Against 12 measured cases on GaN and SiC, ten of this method's conduction edges were within about 0.8 eV, as often high as low. MgO's was about 3 eV too low, and that of an oxide of Al and Ti 1.5 eV too high. So a change in the barrier for electrons between insulators was no better than predicting none.", "caveats": ["By our own rule, a cell is partly crystallised if its cations' strongest Bragg peak is over half a perfect crystal's. Glassy ones have 0.15 to 0.4 of it, and some lie between.", "The hybrid's gaps of these glasses can miss those of real films by about 2 eV either way. Silica's is 9.9 eV against a measured 8.9 (Afanas'ev and Stesmans, 2000), and MgO's barriers on GaN are 2.3 eV for holes and 0.1 for electrons, against a measured 1.2 and 2.8 (Supardan and colleagues, 2019)."], "quench_ps": 13.8, "partly_crystallised": false, "strongest_bragg_peak_of_the_cations": 0.354, "barriers_ev": {"electrons": 0.607, "holes": 2.393}, "r2scan_gap_at_one_k_point_ev": 2.842, "largest_force_left_ev_angstrom": 0.339, "structure_from_learned_potential": {"lattice_angstrom": [[9.228, 5.328, 0.0], [-9.228, 5.328, 0.0], [0.0, 0.0, 44.423]], "sites_fractional": [["Si", 0.0046, 0.5076, 0.6172], ["Si", 0.1751, 0.8381, 0.6166], ["Si", 0.0003, 0.006, 0.6173], ["Si", 0.1704, 0.3408, 0.6179], ["Si", 0.335, 0.6692, 0.6171], ["Si", 0.331, 0.165, 0.6167], ["Si", 0.505, 0.5072, 0.6171], ["Si", 0.6679, 0.8388, 0.6173], ["Si", 0.506, 0.0108, 0.6156], ["Si", 0.6664, 0.3368, 0.6161], ["Si", 0.8323, 0.668, 0.618], ["Si", 0.8323, 0.1729, 0.6183], ["C", 0.1695, 0.6696, 0.6024], ["C", 0.3366, 0.0041, 0.6016], ["C", 0.1668, 0.1719, 0.6033], ["C", 0.3361, 0.5039, 0.6031], ["C", 0.5002, 0.8375, 0.6033], ["C", 0.4987, 0.336, 0.6032], ["C", 0.6701, 0.6722, 0.6028], ["C", 0.8343, 0.0066, 0.6036], ["C", 0.6714, 0.1737, 0.6016], ["C", 0.8362, 0.5044, 0.6033], ["C", 0.0024, 0.8368, 0.6046], ["C", 0.002, 0.3382, 0.6043], ["Si", 0.1671, 0.667, 0.56], ["Si", 0.3338, 0.0007, 0.5598], ["Si", 0.1666, 0.1679, 0.5605], ["Si", 0.3337, 0.5004, 0.5604], ["Si", 0.4997, 0.8336, 0.5605], ["Si", 0.4994, 0.3336, 0.5605], ["Si", 0.6674, 0.6676, 0.5604], ["Si", 0.8334, 0.0013, 0.5606], ["Si", 0.6678, 0.1678, 0.5598], ["Si", 0.8341, 0.5009, 0.5604], ["Si", 0.0001, 0.8338, 0.5609], ["Si", 0.0001, 0.3339, 0.5607], ["C", 0.1667, 0.5, 0.5462], ["C", 0.3333, 0.8333, 0.5462], ["C", 0.1667, 1.0, 0.5462], ["C", 0.3333, 0.3333, 0.5462], ["C", 0.5, 0.6667, 0.5462], ["C", 0.5, 0.1667, 0.5462], ["C", 0.6667, 0.5, 0.5462], ["C", 0.8333, 0.8333, 0.5462], ["C", 0.6667, 1.0, 0.5462], ["C", 0.8333, 0.3333, 0.5462], ["C", 0.0, 0.6667, 0.5462], ["C", 0.0, 0.1667, 0.5462], ["Si", 0.1667, 0.5, 0.5035], ["Si", 0.3333, 0.8333, 0.5035], ["Si", 0.1667, 1.0, 0.5035], ["Si", 0.3333, 0.3333, 0.5035], ["Si", 0.5, 0.6667, 0.5035], ["Si", 0.5, 0.1667, 0.5035], ["Si", 0.6667, 0.5, 0.5035], ["Si", 0.8333, 0.8333, 0.5035], ["Si", 0.6667, 1.0, 0.5035], ["Si", 0.8333, 0.3333, 0.5035], ["Si", 0.0, 0.6667, 0.5035], ["Si", 0.0, 0.1667, 0.5035], ["C", 0.1667, 0.6667, 0.4893], ["C", 0.3333, 0.0, 0.4893], ["C", 0.1667, 0.1667, 0.4893], ["C", 0.3333, 0.5, 0.4893], ["C", 0.5, 0.8333, 0.4893], ["C", 0.5, 0.3333, 0.4893], ["C", 0.6667, 0.6667, 0.4893], ["C", 0.8333, 0.0, 0.4893], ["C", 0.6667, 0.1667, 0.4893], ["C", 0.8333, 0.5, 0.4893], ["C", 0.0, 0.8333, 0.4893], ["C", 0.0, 0.3333, 0.4893], ["Si", 0.1667, 0.6667, 0.4468], ["Si", 0.3333, 0.0, 0.4468], ["Si", 0.1667, 0.1667, 0.4468], ["Si", 0.3333, 0.5, 0.4468], ["Si", 0.5, 0.8333, 0.4468], ["Si", 0.5, 0.3333, 0.4468], ["Si", 0.6667, 0.6667, 0.4468], ["Si", 0.8333, 0.0, 0.4468], ["Si", 0.6667, 0.1667, 0.4468], ["Si", 0.8333, 0.5, 0.4468], ["Si", 0.0, 0.8333, 0.4468], ["Si", 0.0, 0.3333, 0.4468], ["C", 1.0, 0.5, 0.4328], ["C", 0.1667, 0.8333, 0.4328], ["C", 0.0, 0.0, 0.4328], ["C", 0.1667, 0.3333, 0.4328], ["C", 0.3333, 0.6667, 0.4328], ["C", 0.3333, 0.1667, 0.4328], ["C", 0.5, 0.5, 0.4328], ["C", 0.6667, 0.8333, 0.4328], ["C", 0.5, 1.0, 0.4328], ["C", 0.6667, 0.3333, 0.4328], ["C", 0.8333, 0.6667, 0.4328], ["C", 0.8333, 0.1667, 0.4328], ["Si", 1.0, 0.5, 0.3902], ["Si", 0.1667, 0.8333, 0.3902], ["Si", 0.0, 0.0, 0.3902], ["Si", 0.1667, 0.3333, 0.3902], ["Si", 0.3333, 0.6667, 0.3902], ["Si", 0.3333, 0.1667, 0.3902], ["Si", 0.5, 0.5, 0.3902], ["Si", 0.6667, 0.8333, 0.3902], ["Si", 0.5, 1.0, 0.3902], ["Si", 0.6667, 0.3333, 0.3902], ["Si", 0.8333, 0.6667, 0.3902], ["Si", 0.8333, 0.1667, 0.3902], ["C", 0.1667, 0.6667, 0.376], ["C", 0.3333, 0.0, 0.376], ["C", 0.1667, 0.1667, 0.376], ["C", 0.3333, 0.5, 0.376], ["C", 0.5, 0.8333, 0.376], ["C", 0.5, 0.3333, 0.376], ["C", 0.6667, 0.6667, 0.376], ["C", 0.8333, 0.0, 0.376], ["C", 0.6667, 0.1667, 0.376], ["C", 0.8333, 0.5, 0.376], ["C", 0.0, 0.8333, 0.376], ["C", 0.0, 0.3333, 0.376], ["H", 0.1667, 0.6667, 0.3519], ["H", 0.3333, 0.0, 0.3519], ["H", 0.1667, 0.1667, 0.3519], ["H", 0.3333, 0.5, 0.3519], ["H", 0.5, 0.8333, 0.3519], ["H", 0.5, 0.3333, 0.3519], ["H", 0.6667, 0.6667, 0.3519], ["H", 0.8333, 0.0, 0.3519], ["H", 0.6667, 0.1667, 0.3519], ["H", 0.8333, 0.5, 0.3519], ["H", 0.0, 0.8333, 0.3519], ["H", 0.0, 0.3333, 0.3519], ["Si", 0.9989, 0.5022, 0.9994], ["Si", 0.1611, 0.8321, 0.9981], ["Si", 0.9988, 0.002, 0.9992], ["Si", 0.1643, 0.3344, 0.9999], ["Si", 0.3299, 0.6631, 0.9993], ["Si", 0.3322, 0.1694, 0.0016], ["Si", 0.4944, 0.4956, 0.9998], ["Si", 0.662, 0.8316, 0.0001], ["Si", 0.4951, 0.998, 0.9993], ["Si", 0.6592, 0.3292, 0.9991], ["Si", 0.8276, 0.6661, 0.9991], ["Si", 0.826, 0.1643, 0.0021], ["C", 0.1646, 0.6681, 0.0136], ["C", 0.3284, 0.998, 0.0131], ["C", 0.1635, 0.1673, 0.0142], ["C", 0.3306, 0.4983, 0.0145], ["C", 0.4961, 0.8317, 0.0138], ["C", 0.498, 0.3336, 0.0153], ["C", 0.662, 0.6651, 0.0134], ["C", 0.8308, 0.998, 0.0142], ["C", 0.6605, 0.1648, 0.0147], ["C", 0.8299, 0.4992, 0.0126], ["C", 0.996, 0.8329, 0.0131], ["C", 0.996, 0.3335, 0.0138], ["Si", 0.1664, 0.6673, 0.0563], ["Si", 0.3324, 0.9991, 0.0563], ["Si", 0.1661, 0.167, 0.0567], ["Si", 0.333, 0.4996, 0.0566], ["Si", 0.4993, 0.8329, 0.0564], ["Si", 0.4998, 0.3336, 0.057], ["Si", 0.6658, 0.6664, 0.0564], ["Si", 0.833, 0.9993, 0.0568], ["Si", 0.6652, 0.1664, 0.0568], ["Si", 0.8328, 0.4999, 0.056], ["Si", 0.9994, 0.8332, 0.0562], ["Si", 0.9995, 0.3339, 0.0566], ["C", 0.1667, 0.5, 0.0707], ["C", 0.3333, 0.8333, 0.0707], ["C", 0.1667, 1.0, 0.0707], ["C", 0.3333, 0.3333, 0.0707], ["C", 0.5, 0.6667, 0.0707], ["C", 0.5, 0.1667, 0.0707], ["C", 0.6667, 0.5, 0.0707], ["C", 0.8333, 0.8333, 0.0707], ["C", 0.6667, 1.0, 0.0707], ["C", 0.8333, 0.3333, 0.0707], ["C", 0.0, 0.6667, 0.0707], ["C", 0.0, 0.1667, 0.0707], ["Si", 0.1667, 0.5, 0.1134], ["Si", 0.3333, 0.8333, 0.1134], ["Si", 0.1667, 1.0, 0.1134], ["Si", 0.3333, 0.3333, 0.1134], ["Si", 0.5, 0.6667, 0.1134], ["Si", 0.5, 0.1667, 0.1134], ["Si", 0.6667, 0.5, 0.1134], ["Si", 0.8333, 0.8333, 0.1134], ["Si", 0.6667, 1.0, 0.1134], ["Si", 0.8333, 0.3333, 0.1134], ["Si", 0.0, 0.6667, 0.1134], ["Si", 0.0, 0.1667, 0.1134], ["C", 0.1667, 0.6667, 0.1276], ["C", 0.3333, 0.0, 0.1276], ["C", 0.1667, 0.1667, 0.1276], ["C", 0.3333, 0.5, 0.1276], ["C", 0.5, 0.8333, 0.1276], ["C", 0.5, 0.3333, 0.1276], ["C", 0.6667, 0.6667, 0.1276], ["C", 0.8333, 0.0, 0.1276], ["C", 0.6667, 0.1667, 0.1276], ["C", 0.8333, 0.5, 0.1276], ["C", 0.0, 0.8333, 0.1276], ["C", 0.0, 0.3333, 0.1276], ["Si", 0.1667, 0.6667, 0.17], ["Si", 0.3333, 0.0, 0.17], ["Si", 0.1667, 0.1667, 0.17], ["Si", 0.3333, 0.5, 0.17], ["Si", 0.5, 0.8333, 0.17], ["Si", 0.5, 0.3333, 0.17], ["Si", 0.6667, 0.6667, 0.17], ["Si", 0.8333, 0.0, 0.17], ["Si", 0.6667, 0.1667, 0.17], ["Si", 0.8333, 0.5, 0.17], ["Si", 0.0, 0.8333, 0.17], ["Si", 0.0, 0.3333, 0.17], ["C", 1.0, 0.5, 0.1841], ["C", 0.1667, 0.8333, 0.1841], ["C", 0.0, 0.0, 0.1841], ["C", 0.1667, 0.3333, 0.1841], ["C", 0.3333, 0.6667, 0.1841], ["C", 0.3333, 0.1667, 0.1841], ["C", 0.5, 0.5, 0.1841], ["C", 0.6667, 0.8333, 0.1841], ["C", 0.5, 1.0, 0.1841], ["C", 0.6667, 0.3333, 0.1841], ["C", 0.8333, 0.6667, 0.1841], ["C", 0.8333, 0.1667, 0.1841], ["Si", 1.0, 0.5, 0.2267], ["Si", 0.1667, 0.8333, 0.2267], ["Si", 0.0, 0.0, 0.2267], ["Si", 0.1667, 0.3333, 0.2267], ["Si", 0.3333, 0.6667, 0.2267], ["Si", 0.3333, 0.1667, 0.2267], ["Si", 0.5, 0.5, 0.2267], ["Si", 0.6667, 0.8333, 0.2267], ["Si", 0.5, 1.0, 0.2267], ["Si", 0.6667, 0.3333, 0.2267], ["Si", 0.8333, 0.6667, 0.2267], ["Si", 0.8333, 0.1667, 0.2267], ["C", 0.1667, 0.6667, 0.2409], ["C", 0.3333, 0.0, 0.2409], ["C", 0.1667, 0.1667, 0.2409], ["C", 0.3333, 0.5, 0.2409], ["C", 0.5, 0.8333, 0.2409], ["C", 0.5, 0.3333, 0.2409], ["C", 0.6667, 0.6667, 0.2409], ["C", 0.8333, 0.0, 0.2409], ["C", 0.6667, 0.1667, 0.2409], ["C", 0.8333, 0.5, 0.2409], ["C", 0.0, 0.8333, 0.2409], ["C", 0.0, 0.3333, 0.2409], ["H", 0.1667, 0.6667, 0.265], ["H", 0.3333, 0.0, 0.265], ["H", 0.1667, 0.1667, 0.265], ["H", 0.3333, 0.5, 0.265], ["H", 0.5, 0.8333, 0.265], ["H", 0.5, 0.3333, 0.265], ["H", 0.6667, 0.6667, 0.265], ["H", 0.8333, 0.0, 0.265], ["H", 0.6667, 0.1667, 0.265], ["H", 0.8333, 0.5, 0.265], ["H", 0.0, 0.8333, 0.265], ["H", 0.0, 0.3333, 0.265], ["O", 0.8673, 0.228, 0.7464], ["O", 0.0813, 0.1088, 0.9013], ["Al", 0.144, 0.4621, 0.828], ["Lu", 0.6464, 0.7025, 0.6876], ["O", 0.134, 0.3748, 0.8625], ["Al", 0.0397, 0.9911, 0.8687], ["O", 0.1555, 0.3422, 0.9631], ["Lu", 0.3894, 0.647, 0.7384], ["O", 0.9947, 0.8302, 0.7645], ["O", 0.731, 0.1247, 0.8199], ["O", 0.1789, 0.1753, 0.7088], ["Lu", 0.5623, 0.4601, 0.7436], ["O", 0.6776, 0.4204, 0.7819], ["O", 0.0201, 0.5251, 0.6556], ["O", 0.9947, 0.7265, 0.7016], ["O", 0.8057, 0.1438, 0.9654], ["O", 0.1729, 0.3577, 0.6559], ["O", 0.544, 0.8105, 0.7113], ["O", 0.3186, 0.6424, 0.9632], ["Lu", 0.4432, 0.112, 0.7385], ["O", 0.0132, 0.3376, 0.804], ["O", 0.0444, 0.3631, 0.9167], ["O", 0.6302, 0.2032, 0.8752], ["O", 0.4876, 0.7925, 0.7753], ["O", 0.0991, 0.1319, 0.7848], ["Al", 0.1726, 0.521, 0.6776], ["O", 0.398, 0.4948, 0.7721], ["Al", 0.9407, 0.3959, 0.7278], ["Lu", 0.6758, 0.0361, 0.8657], ["Lu", 0.9719, 0.6568, 0.9329], ["O", 0.4306, 0.9242, 0.8589], ["O", 0.8279, 0.7106, 0.8935], ["O", 0.8219, 0.6504, 0.6553], ["Al", 0.9009, 0.5695, 0.6786], ["O", 0.2854, 0.9415, 0.712], ["O", 0.9703, 0.5232, 0.7569], ["O", 0.3703, 0.2001, 0.9097], ["Lu", 0.9848, 0.1593, 0.6869], ["Lu", 0.3746, 0.7063, 0.8673], ["O", 0.8222, 0.6689, 0.9617], ["O", 0.4399, 0.5144, 0.7115], ["Lu", 0.2063, 0.2825, 0.7524], ["Lu", 0.96, 0.1575, 0.9324], ["O", 0.8256, 0.1832, 0.6563], ["Al", 0.8631, 0.8613, 0.7464], ["Al", 0.6523, 0.993, 0.9473], ["O", 0.3116, 0.1461, 0.6532], ["O", 0.1953, 0.1223, 0.8483], ["Lu", 0.6469, 0.66, 0.9291], ["Lu", 0.71, 0.7403, 0.855], ["Lu", 0.004, 0.6993, 0.8612], ["Lu", 0.9115, 0.0882, 0.8098], ["Lu", 0.6894, 0.0019, 0.7404], ["Lu", 0.2735, 0.2992, 0.8795], ["Lu", 0.4041, 0.108, 0.8661], ["Lu", 0.4058, 0.8687, 0.6835], ["Al", 0.0727, 0.4766, 0.8859], ["O", 0.1222, 0.5951, 0.8488], ["Lu", 0.4823, 0.3554, 0.8084], ["O", 0.3228, 0.66, 0.6545], ["Al", 0.4946, 0.3226, 0.9428], ["O", 0.5175, 0.3021, 0.7112], ["O", 0.1459, 0.8324, 0.9605], ["O", 0.8636, 0.9628, 0.7145], ["O", 0.0819, 0.3847, 0.7081], ["O", 0.6044, 0.4542, 0.9156], ["O", 0.5261, 0.0373, 0.6519], ["O", 0.6589, 0.8376, 0.9623], ["O", 0.2879, 0.9062, 0.7747], ["O", 0.9973, 0.8445, 0.8286], ["O", 0.3395, 0.1816, 0.9648], ["Al", 0.1694, 0.505, 0.9428], ["O", 0.012, 0.0178, 0.962], ["O", 0.8006, 0.9354, 0.7747], ["O", 0.5725, 0.8195, 0.8337], ["O", 0.8062, 0.5556, 0.8382], ["O", 0.6658, 0.3347, 0.6526], ["O", 0.5989, 0.1078, 0.7683], ["O", 0.7252, 0.6796, 0.7379], ["O", 0.7337, 0.024, 0.9121], ["O", 0.5028, 0.9928, 0.9625], ["O", 0.6281, 0.6249, 0.8102], ["O", 0.2352, 0.6588, 0.7093], ["Lu", 0.1813, 0.0007, 0.7999], ["O", 0.4764, 0.3577, 0.8561], ["Lu", 0.13, 0.9505, 0.6827], ["Lu", 0.3791, 0.3289, 0.6816], ["O", 0.8265, 0.4006, 0.6994], ["O", 0.8696, 0.9789, 0.8549], ["O", 0.1229, 0.8935, 0.8892], ["O", 0.6657, 0.8408, 0.6534], ["O", 0.5448, 0.6852, 0.8884], ["Lu", 0.4853, 0.964, 0.8042], ["Al", 0.6818, 0.2105, 0.6759], ["Al", 0.4938, 0.6746, 0.8031], ["O", 0.9277, 0.5154, 0.8935], ["O", 0.4956, 0.4837, 0.9628], ["O", 0.3755, 0.242, 0.7651], ["O", 0.415, 0.124, 0.8175], ["O", 0.2222, 0.6178, 0.9067], ["O", 0.6374, 0.3181, 0.963], ["Lu", 0.8291, 0.6482, 0.7943], ["O", 0.6001, 0.0889, 0.7065], ["Lu", 0.8011, 0.3015, 0.7861], ["O", 0.513, 0.5175, 0.6539], ["Lu", 0.1229, 0.7489, 0.7407], ["Lu", 0.1863, 0.0248, 0.9328], ["Lu", 0.6979, 0.4223, 0.8781], ["O", 0.1996, 0.8439, 0.6529], ["O", 0.0028, 0.0164, 0.6544], ["O", 0.0166, 0.518, 0.9618], ["O", 0.3326, 0.572, 0.8244]]}, "structure_after_r2scan": {"lattice_angstrom": [[9.228, 5.328, 0.0], [-9.228, 5.328, 0.0], [0.0, 0.0, 44.423]], "sites_fractional": [["Si", 0.0057, 0.5074, 0.6166], ["Si", 0.1773, 0.8378, 0.6165], ["Si", 0.0028, 0.0058, 0.6178], ["Si", 0.1714, 0.3392, 0.6173], ["Si", 0.336, 0.6679, 0.6158], ["Si", 0.3337, 0.1664, 0.6168], ["Si", 0.506, 0.5057, 0.6172], ["Si", 0.6683, 0.8379, 0.6168], ["Si", 0.5067, 0.009, 0.6145], ["Si", 0.6675, 0.3353, 0.6171], ["Si", 0.8347, 0.6678, 0.618], ["Si", 0.8357, 0.1718, 0.6177], ["C", 0.1703, 0.6693, 0.6018], ["C", 0.3379, 0.0047, 0.6015], ["C", 0.1687, 0.171, 0.6032], ["C", 0.3377, 0.5025, 0.6027], ["C", 0.5012, 0.8369, 0.6025], ["C", 0.5013, 0.3357, 0.6033], ["C", 0.6715, 0.6715, 0.6029], ["C", 0.8364, 0.0052, 0.6035], ["C", 0.6733, 0.1733, 0.6016], ["C", 0.8362, 0.5029, 0.6036], ["C", 0.0041, 0.8366, 0.6047], ["C", 0.0033, 0.338, 0.6038], ["Si", 0.1672, 0.6671, 0.5599], ["Si", 0.3339, 0.0008, 0.5598], ["Si", 0.1669, 0.1677, 0.5605], ["Si", 0.334, 0.4999, 0.5603], ["Si", 0.4998, 0.8335, 0.5601], ["Si", 0.4999, 0.3334, 0.5606], ["Si", 0.6677, 0.6673, 0.5605], ["Si", 0.8339, 0.0011, 0.5607], ["Si", 0.6682, 0.1681, 0.5598], ["Si", 0.8337, 0.5004, 0.5606], ["Si", 0.0004, 0.8338, 0.561], ["Si", 0.0003, 0.3339, 0.5606], ["C", 0.1667, 0.5, 0.5462], ["C", 0.3333, 0.8333, 0.5462], ["C", 0.1667, 1.0, 0.5462], ["C", 0.3333, 0.3333, 0.5462], ["C", 0.5, 0.6667, 0.5462], ["C", 0.5, 0.1667, 0.5462], ["C", 0.6667, 0.5, 0.5462], ["C", 0.8333, 0.8333, 0.5462], ["C", 0.6667, 1.0, 0.5462], ["C", 0.8333, 0.3333, 0.5462], ["C", 0.0, 0.6667, 0.5462], ["C", 0.0, 0.1667, 0.5462], ["Si", 0.1667, 0.5, 0.5035], ["Si", 0.3333, 0.8333, 0.5035], ["Si", 0.1667, 1.0, 0.5035], ["Si", 0.3333, 0.3333, 0.5035], ["Si", 0.5, 0.6667, 0.5035], ["Si", 0.5, 0.1667, 0.5035], ["Si", 0.6667, 0.5, 0.5035], ["Si", 0.8333, 0.8333, 0.5035], ["Si", 0.6667, 1.0, 0.5035], ["Si", 0.8333, 0.3333, 0.5035], ["Si", 0.0, 0.6667, 0.5035], ["Si", 0.0, 0.1667, 0.5035], ["C", 0.1667, 0.6667, 0.4893], ["C", 0.3333, 0.0, 0.4893], ["C", 0.1667, 0.1667, 0.4893], ["C", 0.3333, 0.5, 0.4893], ["C", 0.5, 0.8333, 0.4893], ["C", 0.5, 0.3333, 0.4893], ["C", 0.6667, 0.6667, 0.4893], ["C", 0.8333, 0.0, 0.4893], ["C", 0.6667, 0.1667, 0.4893], ["C", 0.8333, 0.5, 0.4893], ["C", 0.0, 0.8333, 0.4893], ["C", 0.0, 0.3333, 0.4893], ["Si", 0.1667, 0.6667, 0.4468], ["Si", 0.3333, 0.0, 0.4468], ["Si", 0.1667, 0.1667, 0.4468], ["Si", 0.3333, 0.5, 0.4468], ["Si", 0.5, 0.8333, 0.4468], ["Si", 0.5, 0.3333, 0.4468], ["Si", 0.6667, 0.6667, 0.4468], ["Si", 0.8333, 0.0, 0.4468], ["Si", 0.6667, 0.1667, 0.4468], ["Si", 0.8333, 0.5, 0.4468], ["Si", 0.0, 0.8333, 0.4468], ["Si", 0.0, 0.3333, 0.4468], ["C", 1.0, 0.5, 0.4328], ["C", 0.1667, 0.8333, 0.4328], ["C", 0.0, 0.0, 0.4328], ["C", 0.1667, 0.3333, 0.4328], ["C", 0.3333, 0.6667, 0.4328], ["C", 0.3333, 0.1667, 0.4328], ["C", 0.5, 0.5, 0.4328], ["C", 0.6667, 0.8333, 0.4328], ["C", 0.5, 1.0, 0.4328], ["C", 0.6667, 0.3333, 0.4328], ["C", 0.8333, 0.6667, 0.4328], ["C", 0.8333, 0.1667, 0.4328], ["Si", 1.0, 0.5, 0.3902], ["Si", 0.1667, 0.8333, 0.3902], ["Si", 0.0, 0.0, 0.3902], ["Si", 0.1667, 0.3333, 0.3902], ["Si", 0.3333, 0.6667, 0.3902], ["Si", 0.3333, 0.1667, 0.3902], ["Si", 0.5, 0.5, 0.3902], ["Si", 0.6667, 0.8333, 0.3902], ["Si", 0.5, 1.0, 0.3902], ["Si", 0.6667, 0.3333, 0.3902], ["Si", 0.8333, 0.6667, 0.3902], ["Si", 0.8333, 0.1667, 0.3902], ["C", 0.1667, 0.6667, 0.376], ["C", 0.3333, 0.0, 0.376], ["C", 0.1667, 0.1667, 0.376], ["C", 0.3333, 0.5, 0.376], ["C", 0.5, 0.8333, 0.376], ["C", 0.5, 0.3333, 0.376], ["C", 0.6667, 0.6667, 0.376], ["C", 0.8333, 0.0, 0.376], ["C", 0.6667, 0.1667, 0.376], ["C", 0.8333, 0.5, 0.376], ["C", 0.0, 0.8333, 0.376], ["C", 0.0, 0.3333, 0.376], ["H", 0.1667, 0.6667, 0.3519], ["H", 0.3333, 0.0, 0.3519], ["H", 0.1667, 0.1667, 0.3519], ["H", 0.3333, 0.5, 0.3519], ["H", 0.5, 0.8333, 0.3519], ["H", 0.5, 0.3333, 0.3519], ["H", 0.6667, 0.6667, 0.3519], ["H", 0.8333, 0.0, 0.3519], ["H", 0.6667, 0.1667, 0.3519], ["H", 0.8333, 0.5, 0.3519], ["H", 0.0, 0.8333, 0.3519], ["H", 0.0, 0.3333, 0.3519], ["Si", 0.999, 0.4968, 0.999], ["Si", 0.1594, 0.8241, 0.9993], ["Si", 0.9989, 0.9966, 0.0004], ["Si", 0.1635, 0.33, 0.0009], ["Si", 0.3293, 0.6584, 0.999], ["Si", 0.329, 0.165, 0.0028], ["Si", 0.4944, 0.4929, 0.0012], ["Si", 0.6614, 0.8272, 0.0003], ["Si", 0.4958, 0.9943, 0.9989], ["Si", 0.6593, 0.3274, 0.9981], ["Si", 0.8272, 0.6626, 0.9988], ["Si", 0.8264, 0.1612, 0.0019], ["C", 0.1643, 0.6623, 0.0138], ["C", 0.3282, 0.9941, 0.0129], ["C", 0.1622, 0.1635, 0.0152], ["C", 0.3303, 0.4953, 0.0149], ["C", 0.4953, 0.828, 0.0136], ["C", 0.4977, 0.3293, 0.0153], ["C", 0.6625, 0.6623, 0.0138], ["C", 0.8302, 0.9947, 0.0142], ["C", 0.6606, 0.1631, 0.014], ["C", 0.8298, 0.4957, 0.0119], ["C", 0.9952, 0.8279, 0.0137], ["C", 0.9951, 0.3296, 0.014], ["Si", 0.1663, 0.666, 0.0563], ["Si", 0.3325, 0.9983, 0.0563], ["Si", 0.1658, 0.1665, 0.0572], ["Si", 0.3329, 0.4993, 0.0568], ["Si", 0.4988, 0.8322, 0.0563], ["Si", 0.5, 0.3328, 0.0571], ["Si", 0.6661, 0.6662, 0.0565], ["Si", 0.8328, 0.9987, 0.0567], ["Si", 0.6651, 0.1664, 0.0565], ["Si", 0.8327, 0.499, 0.0557], ["Si", 0.9989, 0.8321, 0.0564], ["Si", 0.9991, 0.3331, 0.0566], ["C", 0.1667, 0.5, 0.0707], ["C", 0.3333, 0.8333, 0.0707], ["C", 0.1667, 1.0, 0.0707], ["C", 0.3333, 0.3333, 0.0707], ["C", 0.5, 0.6667, 0.0707], ["C", 0.5, 0.1667, 0.0707], ["C", 0.6667, 0.5, 0.0707], ["C", 0.8333, 0.8333, 0.0707], ["C", 0.6667, 1.0, 0.0707], ["C", 0.8333, 0.3333, 0.0707], ["C", 0.0, 0.6667, 0.0707], ["C", 0.0, 0.1667, 0.0707], ["Si", 0.1667, 0.5, 0.1134], ["Si", 0.3333, 0.8333, 0.1134], ["Si", 0.1667, 1.0, 0.1134], ["Si", 0.3333, 0.3333, 0.1134], ["Si", 0.5, 0.6667, 0.1134], ["Si", 0.5, 0.1667, 0.1134], ["Si", 0.6667, 0.5, 0.1134], ["Si", 0.8333, 0.8333, 0.1134], ["Si", 0.6667, 1.0, 0.1134], ["Si", 0.8333, 0.3333, 0.1134], ["Si", 0.0, 0.6667, 0.1134], ["Si", 0.0, 0.1667, 0.1134], ["C", 0.1667, 0.6667, 0.1276], ["C", 0.3333, 0.0, 0.1276], ["C", 0.1667, 0.1667, 0.1276], ["C", 0.3333, 0.5, 0.1276], ["C", 0.5, 0.8333, 0.1276], ["C", 0.5, 0.3333, 0.1276], ["C", 0.6667, 0.6667, 0.1276], ["C", 0.8333, 0.0, 0.1276], ["C", 0.6667, 0.1667, 0.1276], ["C", 0.8333, 0.5, 0.1276], ["C", 0.0, 0.8333, 0.1276], ["C", 0.0, 0.3333, 0.1276], ["Si", 0.1667, 0.6667, 0.17], ["Si", 0.3333, 0.0, 0.17], ["Si", 0.1667, 0.1667, 0.17], ["Si", 0.3333, 0.5, 0.17], ["Si", 0.5, 0.8333, 0.17], ["Si", 0.5, 0.3333, 0.17], ["Si", 0.6667, 0.6667, 0.17], ["Si", 0.8333, 0.0, 0.17], ["Si", 0.6667, 0.1667, 0.17], ["Si", 0.8333, 0.5, 0.17], ["Si", 0.0, 0.8333, 0.17], ["Si", 0.0, 0.3333, 0.17], ["C", 1.0, 0.5, 0.1841], ["C", 0.1667, 0.8333, 0.1841], ["C", 0.0, 0.0, 0.1841], ["C", 0.1667, 0.3333, 0.1841], ["C", 0.3333, 0.6667, 0.1841], ["C", 0.3333, 0.1667, 0.1841], ["C", 0.5, 0.5, 0.1841], ["C", 0.6667, 0.8333, 0.1841], ["C", 0.5, 1.0, 0.1841], ["C", 0.6667, 0.3333, 0.1841], ["C", 0.8333, 0.6667, 0.1841], ["C", 0.8333, 0.1667, 0.1841], ["Si", 1.0, 0.5, 0.2267], ["Si", 0.1667, 0.8333, 0.2267], ["Si", 0.0, 0.0, 0.2267], ["Si", 0.1667, 0.3333, 0.2267], ["Si", 0.3333, 0.6667, 0.2267], ["Si", 0.3333, 0.1667, 0.2267], ["Si", 0.5, 0.5, 0.2267], ["Si", 0.6667, 0.8333, 0.2267], ["Si", 0.5, 1.0, 0.2267], ["Si", 0.6667, 0.3333, 0.2267], ["Si", 0.8333, 0.6667, 0.2267], ["Si", 0.8333, 0.1667, 0.2267], ["C", 0.1667, 0.6667, 0.2409], ["C", 0.3333, 0.0, 0.2409], ["C", 0.1667, 0.1667, 0.2409], ["C", 0.3333, 0.5, 0.2409], ["C", 0.5, 0.8333, 0.2409], ["C", 0.5, 0.3333, 0.2409], ["C", 0.6667, 0.6667, 0.2409], ["C", 0.8333, 0.0, 0.2409], ["C", 0.6667, 0.1667, 0.2409], ["C", 0.8333, 0.5, 0.2409], ["C", 0.0, 0.8333, 0.2409], ["C", 0.0, 0.3333, 0.2409], ["H", 0.1667, 0.6667, 0.265], ["H", 0.3333, 0.0, 0.265], ["H", 0.1667, 0.1667, 0.265], ["H", 0.3333, 0.5, 0.265], ["H", 0.5, 0.8333, 0.265], ["H", 0.5, 0.3333, 0.265], ["H", 0.6667, 0.6667, 0.265], ["H", 0.8333, 0.0, 0.265], ["H", 0.6667, 0.1667, 0.265], ["H", 0.8333, 0.5, 0.265], ["H", 0.0, 0.8333, 0.265], ["H", 0.0, 0.3333, 0.265], ["O", 0.8891, 0.2225, 0.7421], ["O", 0.0895, 0.089, 0.9037], ["Al", 0.1453, 0.4288, 0.8279], ["Lu", 0.6725, 0.7098, 0.6855], ["O", 0.1995, 0.3923, 0.864], ["Al", 0.0439, 0.9565, 0.8754], ["O", 0.1541, 0.3336, 0.9641], ["Lu", 0.3876, 0.6266, 0.7339], ["O", 0.0377, 0.8435, 0.7616], ["O", 0.7437, 0.081, 0.8228], ["O", 0.1897, 0.176, 0.7105], ["Lu", 0.5681, 0.4564, 0.7502], ["O", 0.7259, 0.3868, 0.7828], ["O", 0.0234, 0.5277, 0.6546], ["O", 0.0119, 0.7427, 0.7012], ["O", 0.8083, 0.1407, 0.9651], ["O", 0.1702, 0.3534, 0.6551], ["O", 0.5501, 0.8025, 0.709], ["O", 0.3175, 0.6343, 0.9629], ["Lu", 0.4711, 0.1061, 0.7408], ["O", 0.0247, 0.2846, 0.8059], ["O", 0.0631, 0.3444, 0.9154], ["O", 0.6371, 0.17, 0.877], ["O", 0.5072, 0.7625, 0.7708], ["O", 0.1234, 0.1002, 0.7926], ["Al", 0.1736, 0.5192, 0.6748], ["O", 0.3676, 0.4711, 0.7676], ["Al", 0.9611, 0.403, 0.7277], ["Lu", 0.6719, 0.9939, 0.8682], ["Lu", 0.9659, 0.644, 0.9316], ["O", 0.4395, 0.8832, 0.8612], ["O", 0.7858, 0.6347, 0.8978], ["O", 0.8275, 0.652, 0.6557], ["Al", 0.9181, 0.5827, 0.6796], ["O", 0.3107, 0.9539, 0.7107], ["O", 0.0132, 0.5376, 0.7572], ["O", 0.3778, 0.1463, 0.9118], ["Lu", 0.9997, 0.1679, 0.6881], ["Lu", 0.3695, 0.6633, 0.8669], ["O", 0.8184, 0.6615, 0.9615], ["O", 0.4945, 0.5308, 0.7122], ["Lu", 0.2174, 0.2471, 0.7587], ["Lu", 0.9689, 0.1451, 0.9347], ["O", 0.8309, 0.1797, 0.6558], ["Al", 0.8869, 0.8491, 0.7468], ["Al", 0.6572, 0.9872, 0.9474], ["O", 0.3207, 0.153, 0.6536], ["O", 0.1983, 0.0537, 0.8531], ["Lu", 0.6336, 0.6431, 0.9299], ["Lu", 0.6884, 0.6771, 0.852], ["Lu", 0.97, 0.6422, 0.8601], ["Lu", 0.9231, 0.0408, 0.8129], ["Lu", 0.7018, 0.9785, 0.7374], ["Lu", 0.2984, 0.2758, 0.884], ["Lu", 0.4085, 0.0638, 0.8679], ["Lu", 0.4148, 0.8618, 0.682], ["Al", 0.0696, 0.453, 0.8861], ["O", 0.0639, 0.5153, 0.8477], ["Lu", 0.5455, 0.3205, 0.8136], ["O", 0.3264, 0.6572, 0.6529], ["Al", 0.4779, 0.31, 0.9449], ["O", 0.525, 0.2979, 0.7165], ["O", 0.1429, 0.8138, 0.962], ["O", 0.8634, 0.9269, 0.7127], ["O", 0.0973, 0.3929, 0.706], ["O", 0.5092, 0.4179, 0.9121], ["O", 0.5282, 0.0329, 0.6509], ["O", 0.6577, 0.8296, 0.9625], ["O", 0.319, 0.893, 0.7723], ["O", 0.0237, 0.76, 0.8196], ["O", 0.3284, 0.1757, 0.9658], ["Al", 0.1691, 0.4945, 0.9426], ["O", 0.0154, 0.0065, 0.9635], ["O", 0.8309, 0.9399, 0.7723], ["O", 0.5742, 0.7691, 0.8295], ["O", 0.7568, 0.5033, 0.8439], ["O", 0.6648, 0.3256, 0.6539], ["O", 0.6206, 0.0745, 0.7691], ["O", 0.7664, 0.659, 0.7486], ["O", 0.7484, 0.0098, 0.9133], ["O", 0.507, 0.9895, 0.962], ["O", 0.5861, 0.5453, 0.8056], ["O", 0.2426, 0.6615, 0.7057], ["Lu", 0.2043, 0.9637, 0.8027], ["O", 0.4731, 0.3035, 0.858], ["Lu", 0.1463, 0.9614, 0.6828], ["Lu", 0.4046, 0.3312, 0.6841], ["O", 0.8519, 0.4291, 0.7025], ["O", 0.8795, 0.9045, 0.8553], ["O", 0.0741, 0.8277, 0.8961], ["O", 0.662, 0.8388, 0.6528], ["O", 0.5565, 0.691, 0.888], ["Lu", 0.5032, 0.9207, 0.8032], ["Al", 0.6758, 0.1857, 0.6725], ["Al", 0.4749, 0.6245, 0.7984], ["O", 0.9157, 0.4767, 0.8969], ["O", 0.4959, 0.4782, 0.9645], ["O", 0.4081, 0.2372, 0.7717], ["O", 0.4367, 0.0783, 0.8197], ["O", 0.214, 0.606, 0.9055], ["O", 0.6361, 0.3216, 0.9612], ["Lu", 0.8894, 0.6163, 0.7833], ["O", 0.6175, 0.0854, 0.7061], ["Lu", 0.8189, 0.2499, 0.7865], ["O", 0.5168, 0.5138, 0.6538], ["Lu", 0.1578, 0.7618, 0.7375], ["Lu", 0.1874, 0.9994, 0.936], ["Lu", 0.6753, 0.3839, 0.8864], ["O", 0.2044, 0.845, 0.6526], ["O", 0.009, 0.0187, 0.6549], ["O", 0.0158, 0.5045, 0.9614], ["O", 0.3123, 0.5767, 0.8186]]}, "definitions": "The barrier for holes is the channel's valence edge less the insulator's, and that for electrons is the insulator's conduction edge less the channel's. By our own rule, the glass's valence edge passes over one filled level for every 20 anions, which in oxides usually puts it 0.2 to 0.7 eV under the highest, and with nitrogen can put it further. Its conduction edge passes over up to as many empty levels that are spread over fewer than ten atoms.", "run_times": ["r²SCAN and HSE06 on the channel's crystal (8 atoms): 8 s on 16 vCPUs (Intel Xeon).", "melt, quench and vibrations of the glass with PET-MAD, 6 runs (100 atoms): 756 to 827 s each on 4 vCPUs (Intel Xeon).", "r²SCAN relaxation of the glass in the DFT code, 6 runs (100 atoms): 204 to 992 s each on 16 vCPUs (AMD EPYC, Intel Xeon).", "levels of the glass in the DFT code, once with HSE06 and twice with dielectric-dependent PBE0, 6 runs (100 atoms): 397 to 577 s each on 16 vCPUs (AMD EPYC).", "melt and quench of the insulator on the channel with PET-MAD, 10 runs (280 atoms): 597 to 1,494 s each on 16 vCPUs (AMD EPYC, Intel Xeon).", "r²SCAN relaxation of the stack in the DFT code, 10 runs (376 atoms): 216 to 457 s each on 16 vCPUs (AMD EPYC, Intel Xeon)."]}